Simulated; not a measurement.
{"formula": "C14H7Cl2FN2O3", "space_group": "P-1", "property": "spin–orbit splittings at the band edges", "method": {"name": "r²SCAN with spin–orbit coupling", "program": "dft", "known_error": "In our tests on 11 semiconductors with no atom heavier than tellurium, r²SCAN's split-off energies were typically 5% under the measured ones (in Carrier and Wei, arXiv:cond-mat/0403409), while its gaps are usually too narrow, and its spin splittings have had only one test against measurement (Sakano et al., arXiv:1205.3005)."}, "notes": ["The bands, and so the gap, were made self-consistent with spin–orbit coupling, with no atom moved.", "The crystal has an inversion, which with time reversal keeps every level twofold, so no band's spins are split.", "Coordinates of k are in the reciprocal axes of the conventional cell.", "The remaining notes are on the crystal's structure and ground state.", "In a crystal of molecules, the gap in r²SCAN+rVV10 was typically 35 to 45% narrower than by G₀W₀ in our tests."], "caution": "The crystal's structure or ground state is in some doubt; see the notes after the results.", "values": {"r²SCAN_gap_without_the_coupling_eV": 2.38, "r²SCAN_gap_with_the_coupling_eV": 2.38, "valence_top_at": "zone-boundary point k = (0, 0.5, 0.5)", "conduction_bottom_at": "zone-boundary point k = (0.5, 0.5, 0.5)", "valence_spin_splitting_meV": 0, "valence_spin_splitting_coefficient_α_eV_Å": 0, "conduction_spin_splitting_meV": 0, "conduction_spin_splitting_coefficient_α_eV_Å": 0}, "structure": {"cell": {"a": 8.467, "b": 9.208, "c": 9.7, "alpha": 65.64, "beta": 76.98, "gamma": 70.14}, "sites": [["C", "2i", -0.0015, 0.4234, 0.3786], ["C", "2i", 0.0528, 0.7151, 0.5162], ["C", "2i", 0.0736, 0.1429, 0.5733], ["C", "2i", 0.1006, 0.4447, 0.7268], ["C", "2i", 0.2192, 0.7147, 0.518], ["C", "2i", 0.2586, 0.4533, 0.7343], ["C", "2i", 0.2491, 0.0361, 0.1395], ["C", "2i", 0.2342, 0.9528, 0.9517], ["C", "2i", 0.2774, 0.8746, 0.2483], ["C", "2i", 0.2607, 0.7891, 0.0517], ["C", "2i", 0.3145, 0.5892, 0.6341], ["C", "2i", 0.2841, 0.7492, 0.2012], ["C", "2i", 0.437, 0.8548, 0.4373], ["C", "2i", 0.4615, 0.7705, 0.604], ["H", "2i", 0.0546, 0.3408, 0.8064], ["H", "2i", 0.1967, 0.1649, 0.5632], ["H", "2i", 0.2161, 0.9872, 0.8343], ["H", "2i", 0.3379, 0.3548, 0.8196], ["H", "2i", 0.3087, 0.6221, 0.2802], ["H", "2i", 0.3588, 0.8282, 0.6725], ["H", "2i", 0.4182, 0.2278, 0.3766], ["O", "2i", 0.0526, 0.0067, 0.6517], ["O", "2i", 0.4661, 0.6, 0.6479], ["O", "2i", 0.4693, 0.071, 0.6592], ["N", "2i", 0.2299, 0.0725, -0.0032], ["N", "2i", 0.2988, 0.831, 0.4034], ["Cl", "2i", 0.2315, 0.2031, 0.1861], ["Cl", "2i", 0.2657, 0.6364, -0.0103], ["F", "2i", 0.1575, 0.4256, 0.3777]], "relaxed_in": "r²SCAN+rVV10", "starting_structure": "a measured one from the Crystallography Open Database"}, "ground_state": {"method": "r²SCAN+rVV10", "program": "dft", "energy_above_hull_meV_per_atom": 345, "magnetic_order": "none"}, "notes_on_the_results": {"notes": ["Without the coupling, neither edge is a threefold level that lies clear of the other bands, so no split-off energy is given.", "The remaining notes are on the crystal's structure and ground state.", "The crystal's relaxation moved far from the starting structure.", "Its volume ends 6% smaller than in the measured structure from which it began. The calculation leaves out thermal and zero-point expansion."]}, "run_times": {"this_property": ["r²SCAN single point, 2 runs (58 atoms): 13 s (64 k-points) and 14 s (18 k-points) on 16 vCPUs.", "r²SCAN single point with band energies, 2 runs (58 atoms, 18 k-points): 13 s (bands at 44 k-points) and 73 s (bands at 68 k-points) on 16 vCPUs (AMD EPYC).", "r²SCAN+SOC single point with band energies (58 atoms, 18 k-points, with a search for the band edges over many further k-points): 38 s on 16 vCPUs (Intel Xeon).", "Together these used 40 vCPU-minutes."]}}